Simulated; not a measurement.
{"formula": "CsCu3S2", "space_group": "P-3m1", "property": "infrared spectrum", "method": {"name": "r²SCAN+rVV10, from the harmonic vibrations at Γ and the Born charges, with the response to a field in r²SCAN", "program": "dft", "known_error": "In our tests of r²SCAN on 200 measured infrared and Raman lines of 41 crystals, half of the frequencies were within 1.6% and nine in ten within 7%, soft ones worst, but no intensity was compared with a measurement."}, "notes": ["Only a few kinds of bond are examined in naming a mode's motion, so it may also stretch others.", "The lines are at their harmonic, transverse frequencies. Stability away from Γ wasn't calculated. Intensities are areas, averaged over directions and for a mole of the formula as it's written. A relative one has the largest as 100, and is null where symmetry forbids the line. Brackets give the direction of the field that is absorbed. Only the main shares of the kinetic energy are given.", "The remaining notes are on the crystal's structure and ground state.", "r²SCAN+rVV10 puts Cu's and Ag's filled d levels too high, so such a compound's gap is typically 0.6 to 1.1 eV too narrow, and can close."], "values": {"infrared_active_lines": 7, "strongest_line_cm-1": 355, "its_intensity_km_per_mol": 194, "total_intensity_km_per_mol": 339, "highest_polar_longitudinal_frequency_cm-1": 441, "lines": [{"frequency_cm-1": 66, "symmetry": "Eu (⊥ c)", "relative_intensity": 6, "raman_active": false, "kinetic_energy": "Cs 58%, Cu 41%"}, {"frequency_cm-1": 69, "symmetry": "A2u (∥ c)", "relative_intensity": 12, "raman_active": false, "kinetic_energy": "Cs 65%, Cu 29%"}, {"frequency_cm-1": 75, "symmetry": "A1u", "relative_intensity": null, "raman_active": false, "kinetic_energy": "Cu 100%"}, {"frequency_cm-1": 98, "symmetry": "Eu (⊥ c)", "relative_intensity": 10, "raman_active": false, "kinetic_energy": "Cu 86%"}, {"frequency_cm-1": 132, "symmetry": "Eu (⊥ c)", "relative_intensity": 13, "raman_active": false, "kinetic_energy": "Cu 73%, S 24%"}, {"frequency_cm-1": 155, "symmetry": "A2u (∥ c)", "relative_intensity": 4, "raman_active": false, "kinetic_energy": "Cu 79%, S 20%"}, {"frequency_cm-1": 258, "symmetry": "Eg", "relative_intensity": null, "raman_active": true, "kinetic_energy": "S 100%"}, {"frequency_cm-1": 355, "symmetry": "Eu (⊥ c)", "relative_intensity": 100, "raman_active": false, "kinetic_energy": "Cu 51%, S 49%", "motion": "stretches Cu–S"}, {"frequency_cm-1": 365, "symmetry": "A1g", "relative_intensity": null, "raman_active": true, "kinetic_energy": "S 100%", "motion": "stretches Cu–S"}, {"frequency_cm-1": 435, "symmetry": "A2u (∥ c)", "relative_intensity": 29, "raman_active": false, "kinetic_energy": "S 57%, Cu 43%", "motion": "stretches Cu–S"}]}, "structure": {"cell": {"a": 5.278, "c": 6.517}, "sites": [["Cs", "1a", 0, 0, 0], ["Cu", "3f", 0.5, 0, 0.5], ["S", "2d", "1/3", "2/3", 0.2657]], "relaxed_in": "r²SCAN+rVV10", "starting_structure": "a calculated one from the Materials Project"}, "ground_state": {"method": "r²SCAN+rVV10", "program": "dft", "energy_above_hull_meV_per_atom": 15, "magnetic_order": "none"}, "notes_on_the_results": {"notes": ["By symmetry, the optical modes are A1g + Eg, seen in Raman spectra alone; 3A2u + 4Eu, seen in infrared spectra alone; and A1u, seen in neither.", "The Born charges, as means over directions and each element's atoms, are 1.36 for Cs, 0.34 for Cu and −1.19 for S. A line's dipole needn't follow from the mean Born charges, since their principal values run from 0.03 to 0.91 for Cu."]}, "run_times": {"this_property": ["r²SCAN+rVV10 finite-difference Γ-point phonons with their ground state (6 atoms, 100 k-points): 16 s on 16 vCPUs (AMD EPYC).", "r²SCAN DFPT permittivity and Born charges with their ground state (6 atoms, 100 k-points, further k-points of its own for the field's response): 31 s on 4 vCPUs (AMD EPYC 9R45).", "Together these used 6.3 vCPU-minutes."]}}